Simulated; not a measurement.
{"formula": "Fe3CuSb12", "space_group": "R-3", "property": "altermagnetism and spin splitting", "method": {"name": "r²SCAN", "program": "dft", "known_error": "Its classing of a given order agreed with a second analysis for all 137 antiferromagnets in our tests, so it is as sure as the calculated order and structure."}, "notes": ["The values leave out spin–orbit coupling.", "The remaining notes are on the crystal's structure and ground state.", "r²SCAN puts the magnetic metals Cr, Fe and Co too low in energy beside many of their compounds, so one that has been made can seem unstable, most of all where that element is among its competing phases.", "r²SCAN can give a metal moments that are too large, or that the real one lacks, and can choose the wrong order."], "caution": "The crystal's structure or ground state is in some doubt; see the notes after the results.", "values": {"is_altermagnet": false, "largest_spin_moment_within_a_sphere_μB": 1.62}, "structure": {"cell": {"a": 12.949, "c": 7.948}, "sites": [["Fe", "9d", 0.5, 0, 0.5], ["Cu", "3b", 0, 0, 0.5], ["Sb", "18f", 0.0075, 0.1778, 0.326], ["Sb", "18f", 0.0574, 0.783, 0.1145]], "relaxed_in": "r²SCAN", "starting_structure": "a calculated one, made by putting other elements into a structure from the Materials Project or the Crystallography Open Database and relaxing it with the learned potential PET-OMat"}, "ground_state": {"method": "r²SCAN", "program": "dft", "energy_above_hull_meV_per_atom": 47, "magnetic_order": "antiferromagnetic"}, "notes_on_the_results": {"notes": ["In the calculated order, spins are opposed in 2/3 of the Fe–Fe pairs at 7.93 Å and in none at 7.95 Å. The real crystal's pattern can be another.", "It isn't an altermagnet, since a translation takes one spin's atoms to the other's, which makes the two spins' bands the same at every k-point. None of the orders that were searched is one.", "The remaining notes are on the crystal's structure and ground state.", "In its magnetic order, a distortion strains the crystal by up to 0.5% and shifts atoms by up to 0.05 Å, which is averaged out in the structure that is given.", "The ground state's bands, in r²SCAN, touch or overlap only slightly, and that functional can close a real gap."]}}